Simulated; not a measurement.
{"material": "ScCu₂Ga on In₂AsP(001)", "family": "metallic compounds on III–V and II–VI semiconductors", "design": {"semiconductor": "In2AsP", "face": "(001)", "contact": "ScCu2Ga"}, "name": "ScCu₂Ga on In₂AsP(001)", "semiconductor": "In2AsP", "semiconductor_face": "(001)", "contact": "ScCu2Ga", "contact_structure": "relaxed from COD 1524876", "contact_space_group": "Fm-3m", "spin": "none, so any magnetic order is left out", "terminating_element": null, "segregated_element": null, "method": "Periodic cells of alternating semiconductor and contact, each with two interfaces and its own orientation of the contact, which takes the strain. The learned potential PET-MAD chose each cell's endings and arrangement. Our DFT code then relaxed all but the semiconductor's middle in r²SCAN (PAW, 480 eV). A barrier joins r²SCAN's Fermi level to the bulk's HSE06 band edges through the electrostatic potential in that middle, with spin–orbit coupling in the valence edge. It and the interface energy are means of the cell's two interfaces. The interface energy is against the bulk semiconductor and the strained contact, whose strain energy is the learned potential's, at the chemical potentials given, which are in the middle of any range that is left free, and against the pure element for any added atoms. That with no reservoir has each cell at the potentials that favour it least, of those that the two crystals allow with the difference between the two mixed elements held as given. A relaxation has settled once its forces are under 0.12 eV/Å and the next step promises under 0.03 eV, or once they are under 0.35 eV/Å and two steps have gained under 0.03 eV.", "check_against_measurements": {"summary": "This method failed its comparison with measurements on such contacts. Against 47 published barriers of cleanly laid contacts on III–V crystals, nearly all pure metals and two on an antimony-covered face, it was 0.30 eV off (root mean square), and 0.19 eV too low on average. The difference between two contacts on one crystal was 0.22 eV off, which is worse than the 0.17 eV of predicting none, though the difference between two semiconductors under one metal did beat that. These compounds, the ordered alloys and interface energies are unchecked. So these values are this method's, and aren't known to be a real contact's.", "properties": {}}, "notes": ["arsenic's chemical potential is against its layers as r²SCAN relaxed them, which lie much further apart than in grey arsenic", "every interface is clean and at 0 K; the search lets the outer 3 to 4 Å of each crystal mix, which for a reactive metal can take up most or all of the contact, as that may be only 11 Å thick", "the search is short and can miss the lowest arrangement, and the barriers have no image lowering or band bending", "the k-mesh is shifted to leave out the zone's centre, so states at a band's very edge aren't sampled; a negative barrier means that the Fermi level lies in the band, and its size is rough", "VASP supplied the band edges' small steps from the k-mesh to the true extrema, and the spin–orbit shift", "the two mixed elements' chemical potentials differ as the energies of formation of InAs and InP do, or as nearly as the contact allows", "In₂AsP is an ordered crystal, which stands for the alloy with equal parts"], "caution": "Some of these results are doubtful; see the notes after them.", "electron_barrier_eV": -0.25, "hole_barrier_eV": 1.0, "hse06_band_gap_eV": 0.75, "interface_energy_J_per_m2": -0.18, "interface_energy_with_no_reservoir_J_per_m2": 0.79, "values_are": "means over the cells", "cells_without_a_result": 0, "barrier_standard_error_eV": 0.1, "barrier_standard_error_is": "from the 0.14 eV by which such a contact's cells usually scatter", "chemical_potentials_against_the_elements_eV": {"In": -0.37, "As": -0.39, "P": -0.37, "Sc": -0.55, "Cu": -0.27, "Ga": -0.55}, "cells": [{"contact_face": "(100)", "contact_strains_percent": [-2.0, -2.0], "area_angstrom2": 36.1, "formula": "As10Cu15Ga8In18P9Sc12", "electron_barrier_eV": -0.16, "hole_barrier_eV": 0.91, "interface_energy_J_per_m2": -0.27, "rough_electron_barriers_at_the_semiconductors_upper_and_lower_faces_from_the_field_in_its_middle_eV": [-0.32, 0.01], "k_mesh": [4, 4, 1], "largest_force_eV_per_angstrom": 0.096, "relaxation_settled": true, "thickest_mixed_layer_angstrom": 1.5, "contact_atoms": 35, "contact_atoms_over_3.6_angstrom_from_the_semiconductors": 20, "structure_from_the_learned_potential": {"lattice_angstrom": [[4.247, 4.248, 0.0], [-4.247, 4.248, 0.0], [1.391, 2.543, 42.047]], "species": ["Ga", "Ga", "Sc", "Sc", "Cu", "Cu", "Cu", "P", "In", "Sc", "Sc", "In", "As", "As", "In", "In", "P", "P", "In", "In", "As", "As", "In", "In", "P", "P", "In", "In", "As", "As", "In", "In", "P", "P", "In", "In", "As", "As", "In", "In", "P", "P", "In", "In", "Sc", "Sc", "As", "As", "Sc", "Sc", "Ga", "Ga", "Cu", "Cu", "Cu", "Cu", "Ga", "Ga", "Sc", "Sc", "Cu", "Cu", "Cu", "Cu", "Sc", "Ga", "Sc", "Ga", "Cu", "Cu", "Cu", "Cu"], "cartesian_positions_angstrom": [[-2.145, 3.785, -16.363], [2.142, 3.785, -16.359], [-0.001, 1.832, -16.439], [-0.0, 5.826, -16.203], [0.0, 8.197, -14.848], [-2.215, 5.831, -14.808], [2.212, 5.834, -14.807], [-0.002, 1.758, -13.575], [-0.002, 6.04, -13.211], [1.809, 3.697, -13.206], [-1.808, 3.696, -13.204], [-0.002, 8.398, -11.445], [1.812, 4.289, -10.533], [-1.819, 4.287, -10.531], [2.127, 2.168, -8.956], [2.12, 6.415, -8.955], [0.0, 6.372, -7.501], [0.0, 2.124, -7.501], [0.0, 0.0, -6.048], [0.0, 4.248, -6.048], [2.124, 4.248, -4.501], [-2.124, 4.248, -4.501], [2.124, 2.124, -2.952], [2.124, 6.372, -2.952], [0.0, 6.372, -1.5], [0.0, 2.124, -1.5], [0.0, 0.0, -0.047], [0.0, 4.248, -0.047], [2.124, 4.248, 1.5], [-2.124, 4.248, 1.5], [2.124, 2.124, 3.048], [2.124, 6.372, 3.048], [0.0, 6.372, 4.501], [0.0, 2.124, 4.501], [0.0, 0.0, 5.954], [0.0, 4.248, 5.954], [2.124, 4.248, 7.501], [-2.124, 4.248, 7.501], [2.078, 2.125, 9.038], [2.078, 6.373, 9.038], [-0.009, 2.112, 10.636], [-0.009, 6.359, 10.635], [-1.303, 4.237, 11.72], [2.945, 4.237, 11.72], [1.046, 2.105, 13.035], [1.046, 6.353, 13.035], [4.129, 4.232, 14.281], [-0.118, 4.233, 14.28], [-0.659, 2.111, 16.047], [-0.66, 6.359, 16.046], [-2.812, 4.241, 16.429], [1.436, 4.238, 16.428], [1.439, 6.366, 17.744], [1.438, 2.117, 17.752], [3.538, 4.232, 17.834], [-0.71, 4.232, 17.834], [-0.727, 2.111, 19.372], [-0.719, 6.359, 19.372], [1.393, 4.245, 19.409], [-2.854, 4.235, 19.41], [-0.723, 4.23, 20.954], [1.389, 2.128, 20.951], [3.505, 4.229, 20.954], [1.388, 6.357, 20.993], [-0.757, 6.354, 22.548], [1.392, 4.236, 22.572], [-0.71, 2.106, 22.546], [-2.856, 4.256, 22.501], [1.391, 6.467, 24.053], [3.596, 4.221, 24.134], [1.388, 2.053, 24.218], [-0.815, 4.22, 24.134]]}, "structure_relaxed_in_r2scan": {"lattice_angstrom": [[4.247, 4.248, 0.0], [-4.247, 4.248, 0.0], [1.394, 2.478, 42.071]], "species": ["Ga", "Ga", "Sc", "Sc", "Cu", "Cu", "Cu", "P", "In", "Sc", "Sc", "In", "As", "As", "In", "In", "P", "P", "In", "In", "As", "As", "In", "In", "P", "P", "In", "In", "As", "As", "In", "In", "P", "P", "In", "In", "As", "As", "In", "In", "P", "P", "In", "In", "Sc", "Sc", "As", "As", "Sc", "Sc", "Ga", "Ga", "Cu", "Cu", "Cu", "Cu", "Ga", "Ga", "Sc", "Sc", "Cu", "Cu", "Cu", "Cu", "Sc", "Ga", "Sc", "Ga", "Cu", "Cu", "Cu", "Cu"], "cartesian_positions_angstrom": [[-2.136, 3.853, -16.415], [2.135, 3.852, -16.411], [0.0, 1.88, -16.441], [-0.002, 5.872, -16.237], [0.001, 8.253, -14.857], [-2.21, 5.872, -14.815], [2.21, 5.877, -14.818], [-0.002, 1.776, -13.602], [-0.0, 6.078, -13.26], [1.799, 3.743, -13.219], [-1.796, 3.741, -13.216], [-0.001, 8.348, -11.43], [1.826, 4.273, -10.523], [-1.829, 4.273, -10.522], [2.127, 2.156, -8.962], [2.12, 6.403, -8.962], [0.0, 6.372, -7.501], [0.0, 2.124, -7.501], [0.0, 0.0, -6.048], [0.0, 4.248, -6.048], [2.124, 4.248, -4.501], [-2.124, 4.248, -4.501], [2.124, 2.124, -2.952], [2.124, 6.372, -2.952], [0.0, 6.372, -1.5], [0.0, 2.124, -1.5], [0.0, 0.0, -0.047], [0.0, 4.248, -0.047], [2.124, 4.248, 1.5], [-2.124, 4.248, 1.5], [2.124, 2.124, 3.048], [2.124, 6.372, 3.048], [0.0, 6.372, 4.501], [0.0, 2.124, 4.501], [0.0, 0.0, 5.954], [0.0, 4.248, 5.954], [2.124, 4.248, 7.501], [-2.124, 4.248, 7.501], [2.035, 2.124, 9.044], [2.035, 6.371, 9.043], [-0.068, 2.117, 10.56], [-0.067, 6.366, 10.562], [-1.37, 4.241, 11.818], [2.874, 4.242, 11.824], [0.813, 2.118, 12.912], [0.816, 6.37, 12.912], [4.244, 4.243, 14.383], [-0.001, 4.244, 14.381], [-0.62, 2.12, 16.05], [-0.621, 6.367, 16.052], [-2.811, 4.248, 16.539], [1.436, 4.243, 16.537], [1.496, 6.373, 17.779], [1.49, 2.122, 17.799], [3.543, 4.241, 17.869], [-0.71, 4.238, 17.87], [-0.723, 2.118, 19.442], [-0.71, 6.365, 19.438], [1.408, 4.258, 19.422], [-2.84, 4.239, 19.44], [-0.696, 4.243, 20.972], [1.392, 2.142, 20.962], [3.518, 4.236, 20.972], [1.384, 6.358, 21.023], [-0.756, 6.364, 22.562], [1.398, 4.235, 22.57], [-0.705, 2.116, 22.555], [-2.848, 4.25, 22.497], [1.391, 6.449, 24.067], [3.611, 4.234, 24.131], [1.387, 2.03, 24.242], [-0.817, 4.228, 24.133]]}}, {"contact_face": "(100)", "contact_strains_percent": [-2.0, -2.0], "area_angstrom2": 90.2, "formula": "As25Cu40Ga24In45P25Sc29", "electron_barrier_eV": -0.34, "hole_barrier_eV": 1.09, "interface_energy_J_per_m2": -0.1, "rough_electron_barriers_at_the_semiconductors_upper_and_lower_faces_from_the_field_in_its_middle_eV": [-0.43, -0.26], "k_mesh": [4, 4, 1], "largest_force_eV_per_angstrom": 0.055, "relaxation_settled": true, "thickest_mixed_layer_angstrom": 2.2, "contact_atoms": 93, "contact_atoms_over_3.6_angstrom_from_the_semiconductors": 65, "structure_from_the_learned_potential": {"lattice_angstrom": [[-8.495, 4.248, 0.0], [-4.247, -8.496, 0.0], [4.299, 0.091, 43.795]], "species": ["Ga", "Ga", "Ga", "Ga", "Sc", "Ga", "Sc", "Sc", "Sc", "Sc", "Cu", "Cu", "Cu", "Cu", "Cu", "Cu", "Cu", "Cu", "Cu", "Sc", "Ga", "Ga", "Ga", "Ga", "Cu", "Sc", "Sc", "Sc", "Sc", "P", "P", "P", "P", "P", "Sc", "In", "In", "In", "In", "Sc", "In", "As", "As", "As", "As", "As", "In", "In", "In", "In", "In", "P", "P", "P", "P", "P", "In", "In", "In", "In", "In", "As", "As", "As", "As", "As", "In", "In", "In", "In", "In", "P", "P", "P", "P", "P", "In", "In", "In", "In", "In", "As", "As", "As", "As", "As", "In", "In", "In", "In", "In", "P", "P", "P", "P", "P", "In", "In", "In", "In", "In", "As", "As", "As", "As", "As", "In", "In", "In", "In", "In", "P", "P", "P", "P", "P", "In", "In", "In", "In", "In", "As", "Sc", "Sc", "As", "As", "As", "As", "Sc", "Sc", "Sc", "Sc", "Ga", "Sc", "Ga", "Ga", "Ga", "Ga", "Cu", "Cu", "Cu", "Cu", "Cu", "Cu", "Cu", "Cu", "Cu", "Cu", "Sc", "Ga", "Ga", "Sc", "Sc", "Sc", "Sc", "Ga", "Ga", "Ga", "Cu", "Cu", "Cu", "Cu", "Cu", "Cu", "Cu", "Cu", "Cu", "Cu", "Sc", "Sc", "Sc", "Sc", "Sc", "Ga", "Ga", "Ga", "Ga", "Ga", "Cu", "Cu", "Cu", "Cu", "Cu", "Cu", "Cu", "Cu", "Cu", "Cu"], "cartesian_positions_angstrom": [[-5.505, -0.358, -18.766], [-9.003, -2.968, -18.7], [-3.067, -3.725, -18.663], [-8.104, 2.919, -18.558], [-3.385, -6.744, -18.702], [-6.27, -6.326, -18.547], [-8.392, -0.08, -18.602], [-2.699, -0.774, -18.522], [-9.096, -5.909, -18.426], [-6.139, -3.363, -18.273], [-10.354, -1.026, -17.126], [-4.953, -8.076, -17.098], [-10.722, -4.396, -17.006], [-6.723, 1.362, -16.979], [-1.495, -2.637, -16.986], [-4.513, -4.974, -16.915], [-4.2, -2.197, -16.662], [-6.497, -1.17, -16.651], [-4.382, 0.439, -16.544], [-8.637, -2.774, -15.896], [-8.485, 0.107, -15.823], [-11.733, -2.58, -15.729], [-2.4, -0.766, -15.707], [-9.302, -5.857, -15.562], [-5.934, -3.405, -15.372], [-6.297, -6.409, -15.326], [-8.205, 3.005, -15.118], [-2.828, -4.042, -14.894], [-6.082, -0.118, -14.137], [-7.755, -4.542, -14.123], [-9.029, -0.917, -13.772], [-4.557, -2.431, -13.66], [-6.295, 2.391, -13.497], [-4.215, -6.666, -13.504], [-10.228, -3.478, -13.237], [-3.156, -0.134, -13.232], [-7.153, -2.469, -12.371], [-4.318, -4.442, -11.899], [-8.58, 0.881, -11.872], [-8.543, -6.179, -11.801], [-8.571, 3.824, -11.738], [-6.216, 0.092, -10.784], [-10.382, -4.239, -10.602], [-6.571, -4.42, -10.512], [-2.38, 0.064, -10.548], [-10.646, -0.004, -10.437], [-6.379, 2.074, -8.978], [-10.591, -2.163, -8.936], [-6.346, -6.423, -8.855], [-6.366, -2.064, -9.012], [-2.177, -2.096, -8.94], [-8.495, -6.372, -7.501], [-8.495, -2.124, -7.501], [-4.247, -6.372, -7.501], [-4.247, -2.124, -7.501], [-8.495, 2.124, -7.501], [-8.495, -4.248, -6.048], [-8.495, 0.0, -6.048], [-4.247, -4.248, -6.048], [-4.247, 0.0, -6.048], [0.0, 0.0, -6.048], [-10.618, -4.248, -4.501], [-10.618, 0.0, -4.501], [-6.371, -4.248, -4.501], [-6.371, 0.0, -4.501], [-2.124, 0.0, -4.501], [-6.371, 2.124, -2.952], [-10.618, -2.124, -2.952], [-6.371, -6.372, -2.952], [-6.371, -2.124, -2.952], [-2.124, -2.124, -2.952], [-8.495, -6.372, -1.5], [-8.495, -2.124, -1.5], [-4.247, -6.372, -1.5], [-4.247, -2.124, -1.5], [-8.495, 2.124, -1.5], [-8.495, -4.248, -0.047], [-8.495, 0.0, -0.047], [-4.247, -4.248, -0.047], [-4.247, 0.0, -0.047], [0.0, 0.0, -0.047], [-10.618, -4.248, 1.5], [-10.618, 0.0, 1.5], [-6.371, -4.248, 1.5], [-6.371, 0.0, 1.5], [-2.124, 0.0, 1.5], [-6.371, 2.124, 3.048], [-10.618, -2.124, 3.048], [-6.371, -6.372, 3.048], [-6.371, -2.124, 3.048], [-2.124, -2.124, 3.048], [-8.495, -6.372, 4.501], [-8.495, -2.124, 4.501], [-4.247, -6.372, 4.501], [-4.247, -2.124, 4.501], [-8.495, 2.124, 4.501], [-8.495, -4.248, 5.954], [-8.495, 0.0, 5.954], [-4.247, -4.248, 5.954], [-4.247, 0.0, 5.954], [0.0, 0.0, 5.954], [-10.618, -4.248, 7.501], [-10.618, 0.0, 7.501], [-6.371, -4.248, 7.501], [-6.371, 0.0, 7.501], [-2.124, 0.0, 7.501], [-6.473, 2.14, 9.034], [-10.7, -2.15, 9.068], [-6.233, -6.379, 9.052], [-6.346, -2.14, 8.996], [-2.118, -2.092, 9.019], [-4.225, 1.935, 10.331], [-4.248, -2.094, 10.434], [-8.497, -2.284, 10.478], [-8.563, 2.445, 10.587], [-4.215, -6.391, 10.694], [-8.549, 0.083, 11.297], [-8.402, -4.622, 11.82], [-4.062, -4.149, 11.902], [-4.349, -0.039, 11.949], [-4.477, -7.391, 13.207], [-6.661, 0.236, 13.22], [-8.49, 2.339, 13.357], [-8.081, -2.071, 13.345], [-6.294, -4.225, 13.395], [-10.287, -0.064, 13.488], [-10.331, -4.202, 13.628], [-3.027, -1.045, 13.98], [-4.778, -2.824, 15.239], [-8.058, -5.08, 15.37], [-10.542, -2.031, 15.488], [-1.256, -0.119, 15.788], [-4.966, -5.819, 15.831], [-7.097, 0.398, 15.842], [-1.632, -3.282, 15.864], [-11.045, -5.023, 15.915], [-4.157, 0.158, 15.91], [-7.706, -2.366, 16.086], [-6.896, -6.754, 17.137], [-3.417, -4.407, 17.165], [-5.293, 2.005, 17.174], [-8.514, 2.229, 17.23], [-6.248, -4.082, 17.272], [-5.708, -1.377, 17.287], [-3.081, -1.741, 17.261], [-12.109, -3.237, 17.346], [-9.016, -0.743, 17.407], [-9.359, -3.704, 17.423], [-4.14, 0.163, 18.822], [-1.231, -0.282, 18.883], [-7.14, 0.53, 18.869], [-5.04, -5.854, 18.878], [-11.037, -5.072, 18.921], [-7.557, -2.409, 18.966], [-1.663, -3.226, 18.916], [-10.6, -1.98, 18.945], [-8.013, -5.357, 18.947], [-4.603, -2.909, 19.005], [-8.898, -0.712, 20.442], [-3.729, -7.525, 20.493], [-2.957, -1.536, 20.499], [-6.305, -4.179, 20.493], [-5.443, 1.777, 20.479], [-3.343, -4.587, 20.52], [-6.763, -7.072, 20.487], [-5.803, -1.094, 20.458], [-9.336, -3.724, 20.42], [-8.469, 2.247, 20.538], [-4.666, -2.851, 22.084], [-8.053, -5.389, 22.069], [-7.176, 0.53, 22.031], [-10.488, -2.033, 22.097], [-1.229, -0.268, 22.055], [-7.597, -2.432, 22.059], [-11.004, -5.009, 22.088], [-1.674, -3.286, 21.981], [-5.009, -5.823, 22.047], [-4.165, 0.152, 22.108], [-3.263, -4.522, 23.615], [-6.657, -6.966, 23.696], [-5.884, -1.081, 23.631], [-9.34, -3.789, 23.735], [-8.59, 2.146, 23.637], [-6.287, -4.282, 23.695], [-5.492, 1.815, 23.724], [-8.984, -0.549, 23.72], [-3.75, -7.473, 23.602], [-2.846, -1.7, 23.596]]}, "structure_relaxed_in_r2scan": {"lattice_angstrom": [[-8.495, 4.248, 0.0], [-4.247, -8.496, 0.0], [4.32, 0.065, 43.828]], "species": ["Ga", "Ga", "Ga", "Ga", "Sc", "Ga", "Sc", "Sc", "Sc", "Sc", "Cu", "Cu", "Cu", "Cu", "Cu", "Cu", "Cu", "Cu", "Cu", "Sc", "Ga", "Ga", "Ga", "Ga", "Cu", "Sc", "Sc", "Sc", "Sc", "P", "P", "P", "P", "P", "Sc", "In", "In", "In", "In", "Sc", "In", "As", "As", "As", "As", "As", "In", "In", "In", "In", "In", "P", "P", "P", "P", "P", "In", "In", "In", "In", "In", "As", "As", "As", "As", "As", "In", "In", "In", "In", "In", "P", "P", "P", "P", "P", "In", "In", "In", "In", "In", "As", "As", "As", "As", "As", "In", "In", "In", "In", "In", "P", "P", "P", "P", "P", "In", "In", "In", "In", "In", "As", "As", "As", "As", "As", "In", "In", "In", "In", "In", "P", "P", "P", "P", "P", "In", "In", "In", "In", "In", "As", "Sc", "Sc", "As", "As", "As", "As", "Sc", "Sc", "Sc", "Sc", "Ga", "Sc", "Ga", "Ga", "Ga", "Ga", "Cu", "Cu", "Cu", "Cu", "Cu", "Cu", "Cu", "Cu", "Cu", "Cu", "Sc", "Ga", "Ga", "Sc", "Sc", "Sc", "Sc", "Ga", "Ga", "Ga", "Cu", "Cu", "Cu", "Cu", "Cu", "Cu", "Cu", "Cu", "Cu", "Cu", "Sc", "Sc", "Sc", "Sc", "Sc", "Ga", "Ga", "Ga", "Ga", "Ga", "Cu", "Cu", "Cu", "Cu", "Cu", "Cu", "Cu", "Cu", "Cu", "Cu"], "cartesian_positions_angstrom": [[-5.523, -0.33, -18.77], [-9.025, -2.95, -18.7], [-3.073, -3.699, -18.694], [-8.086, 2.955, -18.587], [-3.402, -6.707, -18.659], [-6.303, -6.3, -18.542], [-8.393, -0.048, -18.582], [-2.7, -0.739, -18.541], [-9.132, -5.881, -18.44], [-6.168, -3.329, -18.269], [-10.371, -0.954, -17.109], [-4.944, -8.104, -17.098], [-10.721, -4.352, -16.984], [-6.716, 1.393, -16.971], [-1.485, -2.598, -17.037], [-4.522, -4.898, -16.912], [-4.189, -2.185, -16.749], [-6.45, -1.099, -16.59], [-4.369, 0.465, -16.557], [-8.628, -2.678, -15.915], [-8.496, 0.188, -15.798], [-11.761, -2.531, -15.735], [-2.405, -0.778, -15.732], [-9.301, -5.837, -15.57], [-5.92, -3.303, -15.35], [-6.309, -6.422, -15.354], [-8.187, 3.059, -15.121], [-2.864, -3.929, -14.917], [-6.28, -0.17, -13.898], [-7.736, -4.498, -14.22], [-9.123, -0.852, -13.786], [-4.606, -2.443, -13.577], [-6.289, 2.404, -13.516], [-4.242, -6.672, -13.533], [-10.242, -3.429, -13.291], [-3.214, -0.153, -13.27], [-7.275, -2.558, -12.322], [-4.295, -4.472, -11.9], [-8.591, 0.878, -11.823], [-8.45, -5.994, -11.971], [-8.558, 3.79, -11.779], [-6.164, 0.034, -10.799], [-10.368, -4.253, -10.629], [-6.513, -4.425, -10.457], [-2.368, 0.04, -10.58], [-10.639, -0.03, -10.406], [-6.367, 2.056, -9.024], [-10.592, -2.198, -8.953], [-6.355, -6.488, -8.868], [-6.362, -2.068, -9.027], [-2.175, -2.094, -8.963], [-8.495, -6.372, -7.501], [-8.495, -2.124, -7.501], [-4.247, -6.372, -7.501], [-4.247, -2.124, -7.501], [-8.495, 2.124, -7.501], [-8.495, -4.248, -6.048], [-8.495, 0.0, -6.048], [-4.247, -4.248, -6.048], [-4.247, 0.0, -6.048], [0.0, 0.0, -6.048], [-10.618, -4.248, -4.501], [-10.618, 0.0, -4.501], [-6.371, -4.248, -4.501], [-6.371, 0.0, -4.501], [-2.124, 0.0, -4.501], [-6.371, 2.124, -2.952], [-10.618, -2.124, -2.952], [-6.371, -6.372, -2.952], [-6.371, -2.124, -2.952], [-2.124, -2.124, -2.952], [-8.495, -6.372, -1.5], [-8.495, -2.124, -1.5], [-4.247, -6.372, -1.5], [-4.247, -2.124, -1.5], [-8.495, 2.124, -1.5], [-8.495, -4.248, -0.047], [-8.495, 0.0, -0.047], [-4.247, -4.248, -0.047], [-4.247, 0.0, -0.047], [0.0, 0.0, -0.047], [-10.618, -4.248, 1.5], [-10.618, 0.0, 1.5], [-6.371, -4.248, 1.5], [-6.371, 0.0, 1.5], [-2.124, 0.0, 1.5], [-6.371, 2.124, 3.048], [-10.618, -2.124, 3.048], [-6.371, -6.372, 3.048], [-6.371, -2.124, 3.048], [-2.124, -2.124, 3.048], [-8.495, -6.372, 4.501], [-8.495, -2.124, 4.501], [-4.247, -6.372, 4.501], [-4.247, -2.124, 4.501], [-8.495, 2.124, 4.501], [-8.495, -4.248, 5.954], [-8.495, 0.0, 5.954], [-4.247, -4.248, 5.954], [-4.247, 0.0, 5.954], [0.0, 0.0, 5.954], [-10.618, -4.248, 7.501], [-10.618, 0.0, 7.501], [-6.371, -4.248, 7.501], [-6.371, 0.0, 7.501], [-2.124, 0.0, 7.501], [-6.48, 2.143, 9.056], [-10.712, -2.149, 9.083], [-6.226, -6.378, 9.073], [-6.353, -2.141, 9.01], [-2.119, -2.095, 9.038], [-4.225, 1.944, 10.324], [-4.256, -2.084, 10.43], [-8.501, -2.267, 10.456], [-8.567, 2.448, 10.584], [-4.216, -6.389, 10.701], [-8.56, 0.082, 11.321], [-8.391, -4.6, 11.811], [-4.044, -4.135, 11.911], [-4.334, -0.028, 11.957], [-4.43, -7.397, 13.22], [-6.65, 0.26, 13.216], [-8.572, 2.308, 13.392], [-8.047, -2.071, 13.356], [-6.27, -4.241, 13.392], [-10.299, -0.086, 13.485], [-10.282, -4.138, 13.643], [-3.066, -1.032, 14.007], [-4.789, -2.815, 15.285], [-8.047, -5.072, 15.352], [-10.53, -2.014, 15.516], [-1.261, -0.101, 15.749], [-4.962, -5.812, 15.844], [-7.088, 0.408, 15.83], [-1.609, -3.278, 15.869], [-11.066, -5.017, 15.9], [-4.186, 0.157, 15.939], [-7.688, -2.359, 16.087], [-6.901, -6.742, 17.14], [-3.425, -4.397, 17.165], [-5.266, 2.049, 17.161], [-8.517, 2.236, 17.224], [-6.261, -4.092, 17.3], [-5.726, -1.37, 17.32], [-3.092, -1.74, 17.261], [-12.116, -3.237, 17.343], [-8.987, -0.731, 17.416], [-9.354, -3.702, 17.418], [-4.151, 0.176, 18.824], [-1.213, -0.29, 18.889], [-7.155, 0.54, 18.872], [-5.037, -5.845, 18.892], [-11.021, -5.06, 18.911], [-7.565, -2.423, 18.977], [-1.678, -3.235, 18.926], [-10.596, -1.974, 18.955], [-8.016, -5.373, 18.982], [-4.603, -2.902, 19.021], [-8.885, -0.7, 20.447], [-3.723, -7.538, 20.507], [-2.961, -1.511, 20.493], [-6.299, -4.176, 20.517], [-5.462, 1.766, 20.506], [-3.351, -4.591, 20.542], [-6.76, -7.086, 20.508], [-5.811, -1.078, 20.468], [-9.336, -3.73, 20.433], [-8.447, 2.24, 20.548], [-4.649, -2.845, 22.092], [-8.054, -5.39, 22.092], [-7.18, 0.531, 22.079], [-10.496, -2.025, 22.097], [-1.224, -0.284, 22.078], [-7.594, -2.428, 22.089], [-10.996, -5.01, 22.116], [-1.67, -3.288, 21.996], [-5.018, -5.825, 22.055], [-4.166, 0.152, 22.133], [-3.257, -4.527, 23.627], [-6.654, -6.963, 23.702], [-5.86, -1.087, 23.676], [-9.331, -3.762, 23.769], [-8.603, 2.136, 23.668], [-6.291, -4.251, 23.696], [-5.47, 1.809, 23.758], [-8.998, -0.559, 23.76], [-3.761, -7.477, 23.607], [-2.844, -1.689, 23.623]]}}], "notes_on_the_results": {"notes": ["in cell 2 the two interfaces together are rich in the semiconductor's anions, as the search could choose among a face's endings and add atoms; a real contact with fewer to draw on could have another barrier", "at electron barriers under 0.10 eV the Fermi level is inside r²SCAN's own conduction band, whose electrons may hold the barrier up", "in 1 of its 2 cells the two crystals have mixed, so the interface isn't abrupt: the barrier there is that of the mixed layer found, and not of the contact's own crystal and face, and the interface energy includes the heat of that reaction, as far as this thin cell and short search let it go", "the search could add or remove atoms at the chemical potentials given, as if from a reservoir, and the interface energy includes what that gained; had the two crystals been their only source, with pure elements left over or the alloy's proportions shifted, the same cells would give 0.79 J/m², or less if those elements reacted in turn", "along (001) this ordered alloy is a stack of pure planes, and the search tried only three of each face's four endings, so which parent compound's layer meets the contact, and a surplus of up to a plane, may come from that limit or from only a slight preference"]}, "run_times": ["structure search with the learned potential PET-MAD, 2 runs (72 to 188 atoms): 475 to 1,043 s each on 16 vCPUs (AMD EPYC).", "r²SCAN relaxation in our DFT code (72 atoms): 81 s on 16 vCPUs (AMD EPYC).", "r²SCAN single point in our DFT code (72 atoms): 154 s on 16 vCPUs (AMD EPYC).", "r²SCAN relaxation in our DFT code (188 atoms): 176 s on 60 vCPUs (AMD EPYC).", "r²SCAN single point in our DFT code (188 atoms): 435 s on 60 vCPUs (Intel Xeon)."]}